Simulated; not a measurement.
{"formula": "CsCo(SeO4)2", "space_group": "P-1", "property": "electric field gradients and quadrupole couplings", "method": {"name": "r²SCAN+U (U = 2.3 eV on Co)", "program": "dft", "known_error": "In our tests on 74 crystals, none a known magnet or with a U, 83 quadrupole couplings lay typically 10% from the measured ones, but small ones can be far off, and in four salts with nearly degenerate d orbitals Fe's Mössbauer splittings were mostly 1.6 to 3 times too large."}, "notes": ["The gradients are for atoms at rest. Vzz is the tensor's principal value of largest size. A coupling is the size of eQVzz/h, for the isotope's tabulated quadrupole moment Q (Stone, IAEA, INDC(NDS)-0833, 2021). A site's number counts its element's sites in the structure's order.", "The gradients are those of the magnetic state, whose order, uneven filling of the orbitals or slight distortion can give a site a gradient or an asymmetry that the structure's symmetry forbids. Where it makes a site's atoms differ, the largest is given. An NQR line leaves out the hyperfine field of that order, which would split it.", "The remaining notes are on the crystal's structure and ground state.", "The crystal's structure is within 0.1 Å of space group P-3.", "In our tests on oxides, the gap in r²SCAN with a U missed measured ones by 0.5 eV on average, and was about as often too wide as too narrow.", "r²SCAN+U can choose the wrong magnetic order, or give one to a crystal that really has none.", "With a U, an order of the d orbitals can distort a crystal far more than it really does."], "caution": "The crystal's structure or ground state is in some doubt; see the notes after the results.", "values": {"sites": {"Cs": {"Vzz_1e21_V_per_m2": 6.1, "asymmetry": 0.08, "isotope": "133Cs", "quadrupole_coupling_size_MHz": 0.506, "highest_NQR_line_MHz": 0.108}, "Co": {"Vzz_1e21_V_per_m2": 21.4, "asymmetry": 0.05, "Vzz_axis": "at 44° to its shortest bond (to O)", "isotope": "59Co", "quadrupole_coupling_size_MHz": 218, "highest_NQR_line_MHz": 46.6}, "Se": {"Vzz_1e21_V_per_m2": -6.0, "asymmetry": 0.26}, "O1": {"Vzz_1e21_V_per_m2": 17.7, "asymmetry": 0.27, "isotope": "17O", "quadrupole_coupling_size_MHz": 11.0, "highest_NQR_line_MHz": 3.24}, "O2": {"Vzz_1e21_V_per_m2": 17.5, "asymmetry": 0.18, "isotope": "17O", "quadrupole_coupling_size_MHz": 10.8, "highest_NQR_line_MHz": 3.23}, "O3": {"Vzz_1e21_V_per_m2": 17.1, "asymmetry": 0.24, "isotope": "17O", "quadrupole_coupling_size_MHz": 10.6, "highest_NQR_line_MHz": 3.14}, "O4": {"Vzz_1e21_V_per_m2": 17.7, "asymmetry": 0.01, "isotope": "17O", "quadrupole_coupling_size_MHz": 11.0, "highest_NQR_line_MHz": 3.29}}}, "structure": {"cell": {"a": 4.968, "b": 5.014, "c": 9.105, "alpha": 89.82, "beta": 89.72, "gamma": 60.32}, "sites": [["Cs", "1a", 0, 0, 0], ["Co", "1b", 0, 0, 0.5], ["Se", "2i", 0.3335, 0.3367, 0.6875], ["O", "2i", 0.0388, 0.2991, 0.6297], ["O", "2i", 0.3047, 0.6624, 0.6284], ["O", "2i", 0.3324, 0.9596, 0.3685], ["O", "2i", 0.333, 0.3371, 0.8655]], "relaxed_in": "r²SCAN+U (U = 2.3 eV on Co)", "starting_structure": "a calculated one, made by putting other elements into a structure from the Materials Project or the Crystallography Open Database and relaxing it with the learned potential PET-OMat"}, "ground_state": {"method": "r²SCAN+U", "program": "dft", "energy_above_hull_meV_per_atom": 9, "magnetic_order": "ferromagnetic", "kind_of_order_is_decided_in_this_method": false}, "notes_on_the_results": {"notes": ["By Löwdin's projections, Co's d orbitals hold 6.80 electrons, and dxy + dx²−y² − (dxz + dyz)/2 − dz² is +0.73, with z along the axis of Vzz. These counts move charge from anions to cations, so they compare only between sites with like neighbours, and to about 0.03 electron. A positive imbalance makes Vzz more positive, but uneven p orbitals, which aren't counted, often outweigh it.", "The remaining notes are on the crystal's structure and ground state.", "The crystal's relaxation began in space group P-3 with 12 atoms in the primitive cell, and didn't keep that symmetry.", "Another structure of this formula, one built by analogy with a form of CsMnSe₂O₈, in space group C2/m, lies 5 meV per atom below the crystal.", "The magnetic order is undecided, since the lowest states are too close to rank with confidence.", "The electrons with a U may settle in several states, and this is the lowest that a search found in this cell."]}, "run_times": {"this_property": ["r²SCAN+U single point with electric field gradients (12 atoms, 224 k-points, spin-polarised): 55 s on 16 vCPUs (Intel Xeon).", "r²SCAN+U single point (12 atoms, 224 k-points, spin-polarised): 47 s on 16 vCPUs (Intel Xeon).", "Together these used 27 vCPU-minutes."]}}